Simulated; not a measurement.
{"formula": "CrN", "space_group": "Pmmn", "property": "the elastic constants, and the bulk, shear and Young's moduli", "method": {"name": "small strains, starting from the crystal as relaxed in BLYP", "program": "our DFT code", "run_in": "BLYP", "as_run": ["Our DFT code strained the relaxed crystal, in BLYP."], "by_quantity": ["elastic constant C₁₁, elastic constant C₁₂, elastic constant C₁₃, elastic constant C₃₃, elastic constant C₄₄, elastic constant C₆₆: BLYP; in the listed cell's axes, as a mean over any domains of the calculated Pmmn structure"], "in_general": "The cell is strained slightly along each independent direction, its atoms are relaxed, and the elastic constants are read from the stresses, in the ground state's own method and magnetic order. The moduli are Hill's means for a dense polycrystal at 0 K. They say how a perfect crystal gives at first, and nothing of when it yields or breaks. Our DFT code, VASP or ABINIT gives the forces and stresses, and our own scripts fit the constants to them. Outside our DFT code they also relax the atoms, and they correct VASP's stress for its cutoff."}, "notes": ["Our DFT code strained the relaxed crystal, in BLYP."], "structure": {"origin_choice": 2, "cell": {"a": 3.026, "b": 4.161, "c": 2.907}, "sites": [["Cr", "2a", 0.25, 0.25, 0.2103], ["N", "2b", 0.25, 0.75, 0.2769]], "relaxed_in": "BLYP", "starting_structure": "a measured one from the Crystallography Open Database"}, "values": {"bulk_modulus_in_GPa": 228, "shear_modulus_in_GPa": 144, "Young's_modulus_in_GPa": 358}, "notes_on_the_results": {"notes": ["Elastic constants in GPa (atoms relaxed under strains of about 2%, x along a and y in the plane of a and b): C₁₁ = 485, C₁₂ = 105, C₁₃ = 157, C₂₂ = 451, C₂₃ = 99.2, C₃₃ = 400, C₄₄ = 106, C₅₅ = 182, C₆₆ = 127.", "A polycrystal, by Hill's mean: bulk modulus 228 GPa, shear modulus 144 GPa, Young's modulus 358 GPa, Poisson's ratio 0.24."]}, "run_times": {"this_calculation": ["Our DFT code, BLYP relaxation in a fixed cell for the elastic constants, 7 runs (8 atoms, 4,224 k-points, spin-polarised): from 2.6 min (5 steps) to 16 min (6 steps) on 16 vCPUs (Intel Xeon), summing to 35 min."]}}